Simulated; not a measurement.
{"formula": "KTl3Cl4", "space_group": "Cmmm", "property": "Bader charges", "method": {"name": "r²SCAN+rVV10, with Bader's analysis of the density", "program": "our DFT code", "known_error": "In our tests on over 100 crystals, our DFT code's and VASP's mean charges of an element differed by 0.01 e in the median, and by about 0.3 e at most, in perchlorates, where our DFT code's match a calculation with all the electrons."}, "notes": ["A Bader charge is not an oxidation state: in a salt it's usually smaller, and in an alloy it also counts how the atoms share the space.", "Our own script averages the atoms' charges, and gives any maximum of the density on a bond between two like atoms of a non-metal or metalloid to those atoms.", "The values leave out spin–orbit coupling.", "The remaining notes are on the crystal's structure and ground state.", "Without spin–orbit coupling, the gap in r²SCAN+rVV10 of a halide of Tl or Pb is typically about 10% too narrow.", "With spin–orbit coupling a gap in r²SCAN+rVV10 is usually too narrow, so it needn't be nearer the real one than the gap without."], "values": {"mean_charges_e": {"K": 0.85, "Tl": 0.72, "Cl": -0.76}, "mean_basin_volumes_Å3": {"K": 21.3, "Tl": 32.2, "Cl": 34.0}}, "structure": {"cell": {"a": 8.995, "b": 12.664, "c": 4.46}, "sites": [["K", "2a", 0, 0, 0], ["Tl", "2b", 0.5, 0, 0], ["Tl", "4f", 0.25, 0.25, 0.5], ["Cl", "4h", 0.2428, 0, 0.5], ["Cl", "4i", 0, 0.2459, 0]], "relaxed_in": "r²SCAN+rVV10", "starting_structure": "a calculated one from the Alexandria database"}, "ground_state": {"method": "r²SCAN+rVV10", "program": "our DFT code", "energy_above_hull_meV_per_atom": 29, "magnetic_order": "none"}, "run_times": {"this_property": ["Our DFT code, r²SCAN+rVV10 single point with Bader charges (8 atoms, 144 k-points): 21 s on 4 vCPUs (Intel Xeon)."]}}